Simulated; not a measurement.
{"formula": "ZnSn2O5", "space_group": "Cmcm", "property": "orbital make-up of the electronic states", "method": {"name": "r²SCAN, with Löwdin's projections of the states", "program": "our DFT code", "known_error": "In our tests on 61 crystals, our DFT code and VASP agreed within 0.05 eV on a centre and 1 point on a share nine times in ten, but another choice of orbitals often changes a share by 10 to 60% of itself, and typically moves a centre by 0.1 eV, or by 0.3 for an early metal's d and 0.7 for a metal's p."}, "notes": ["Our DFT code projects the states on free atoms' orbitals, made orthogonal by Löwdin's method, and our own script averages over energy, so counts and shares are approximate.", "A shell's centre is the mean energy of the middle 80% of its filled states, over all its element's atoms, and its marks are the means around their 10% and 90% points. Its count includes its share of the bonds, so a formally empty shell has one too.", "What a shell has below the lowest energy that is counted, as in the 2s bands of N, O and F, is left out, so its count can be short.", "In our tests against measurement (in arXiv:1505.05245 and arXiv:2007.11150), r²SCAN put the d states of Zn and Cd 1.6 to 3.2 eV too high.", "Energies are from the valence-band top, and states are counted down to −12 eV, or −17 for Zn 3d and Sn 5s. A shell may have gaps between its marks, so its centre is a mean and needn't be a level. Weight in a distant band can pull a mark far out, and the centre too.", "The shares of the highest filled and the lowest empty state are means over any states that are degenerate with them. Those within 0.3 eV can differ, since a flatter band nearby can outweigh that state.", "These states are calculated without spin–orbit coupling, which would split Sn 5p.", "The remaining notes are on the crystal's structure and ground state.", "The gap of an oxide of Zn, Cd, In or tetravalent Sn in r²SCAN is often half the real one."], "caution": "Some of these results are doubtful; see the notes after them.", "values": {"filled_shells": {"Zn 3d": {"electrons_per_atom": 10.0, "centre_eV": -4.3, "lower_mark_eV": -5.3, "upper_mark_eV": -2.3}, "Sn 5s": {"electrons_per_atom": 0.6, "centre_eV": -6.8, "lower_mark_eV": -8.1, "upper_mark_eV": -4.0}, "Sn 5p": {"electrons_per_atom": 0.9, "centre_eV": -4.14, "lower_mark_eV": -5.9, "upper_mark_eV": -2.1}, "O 2p": {"electrons_per_atom": 5.1, "centre_eV": -2.77, "lower_mark_eV": -6.0, "upper_mark_eV": -0.9}}, "shares_within_0.3_eV_of_the_valence_band_top_percent": {"O 2p": 81, "Zn 3d": 16, "the rest": 3}, "shares_within_0.3_eV_of_the_conduction_band_bottom_percent": {"Sn 5s": 46, "O 2p": 10, "Sn 5p": 2, "the rest": 42}, "shares_of_the_highest_filled_state_percent": {"O 2p": 82, "Zn 3d": 15, "the rest": 2}, "shares_of_the_lowest_empty_state_percent": {"Sn 5s": 48, "O 2p": 6, "Sn 5p": 1, "the rest": 46}}, "structure": {"cell": {"a": 3.937, "b": 10.326, "c": 10.28}, "sites": [["Zn", "4c", 0, 0.1823, 0.25], ["Sn", "8f", 0, 0.1368, 0.567], ["O", "4c", 0, 0.7752, 0.25], ["O", "8f", 0, 0.0513, 0.1135], ["O", "8f", 0, 0.3076, 0.06]], "relaxed_in": "r²SCAN", "starting_structure": "a calculated one from the Alexandria database"}, "ground_state": {"method": "r²SCAN", "program": "our DFT code", "energy_above_hull_meV_per_atom": 85, "magnetic_order": "none"}, "notes_on_the_results": {"notes": ["The rest of the states lies in shells that aren't named, such as most elements' outer s, or in no orbital, as between the atoms. At the conduction-band bottom it is so large that the named shells are a poor description. Most metals' empty p shells aren't projected on, so their neighbours' counts and shares take in part of that weight."]}, "run_times": {"this_property": ["Our DFT code, r²SCAN single point with density of states (16 atoms, 147 k-points, 1,350-point k-mesh for the density of states): 23 s on 16 vCPUs (AMD EPYC)."]}}